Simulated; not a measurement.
{"formula": "Ca3TeSe2", "space_group": "P-3m1", "property": "Seebeck coefficient against doping and temperature", "of": {"carriers": "electrons"}, "method": {"name": "Boltzmann equation at a constant relaxation time, on r²SCAN's bands with spin–orbit coupling and without rVV10", "program": "The DFT code and BoltzTraP2 26.3.1", "known_error": "In our only tests with gaps over 1 eV in r²SCAN, on three oxides and TiCoSb, whose gaps reach 2.2 eV, it fell short of all 14 measured coefficients, typically by a third. Our checks add no k-points between the lines that a note describes, so a value can occasionally be off by several times what they show, above all where many bands cross near an edge, as in a supercell."}, "notes": ["Each mass is that of one parabolic band with as many electrons and the same conductivity or Seebeck coefficient.", "The values without an axis are for grains of all orientations side by side.", "While one sign of carrier conducts, the coefficient depends on how the relaxation time changes with energy, and not on its length. The second set of values has scattering in proportion to the density of states, which in doped crystals missed measurements by more, nearly always falling short, and sometimes had the wrong sign.", "The highest power factor is sought among the dopings of 10¹⁷ to 10²¹ per cm³ that give the coefficient the carriers' own sign, and leave the Fermi level within 0.5 eV of the gap.", "Doping only moves the Fermi level in the static crystal's bands, which is crude at 10²¹ per cm³. Phonon drag and polarons are left out, and whether the crystal can be so doped or so heated isn't calculated.", "The remaining notes are on the crystal's structure and ground state.", "The gap in r²SCAN+rVV10 is typically 20 to 30% too narrow, by our tests.", "With spin–orbit coupling a gap in r²SCAN+rVV10 is usually too narrow, so it needn't be nearer the real one than the gap without."], "values": {"net_doping_per_cm3": [1e+18, 1e+19, 1e+20, 1e+21], "seebeck_coefficient_microvolt_per_K": {"300 K": [-493, -298, -123, -31], "600 K": [-584, -386, -197, -61], "900 K": [-637, -439, -246, -87]}, "seebeck_coefficient_with_scattering_by_density_of_states_microvolt_per_K": {"300 K": [-448, -254, -89, -16], "600 K": [-536, -339, -155, -34], "900 K": [-588, -390, -199, -53]}, "seebeck_coefficient_by_axis_microvolt_per_K": {"a": {"300 K": [-493, -298, -123, -31], "600 K": [-584, -386, -197, -61], "900 K": [-637, -439, -246, -89]}, "c": {"300 K": [-494, -298, -123, -31], "600 K": [-584, -386, -197, -59], "900 K": [-636, -438, -245, -83]}}, "conductivity_over_relaxation_time_1e18_per_ohm_m_s": {"300 K": [0.072, 0.71, 7.0, 62], "600 K": [0.069, 0.69, 6.8, 61], "900 K": [0.067, 0.67, 6.6, 60]}, "conductivity_over_relaxation_time_by_axis_1e18_per_ohm_m_s": {"a": {"300 K": [0.072, 0.72, 7.1, 63], "600 K": [0.07, 0.7, 6.9, 62], "900 K": [0.068, 0.68, 6.7, 61]}, "c": {"300 K": [0.07, 0.7, 6.9, 61], "600 K": [0.068, 0.68, 6.7, 60], "900 K": [0.066, 0.66, 6.5, 58]}}, "undoped_seebeck_coefficient_microvolt_per_K": {"900 K": -383}, "undoped_seebeck_coefficient_with_scattering_by_density_of_states_microvolt_per_K": {"900 K": -81}, "undoped_seebeck_coefficient_by_axis_microvolt_per_K": {"a": {"900 K": -202}, "c": {"900 K": -974}}, "undoped_conductivity_over_relaxation_time_1e18_per_ohm_m_s": {"900 K": 0.00026}, "undoped_conductivity_over_relaxation_time_by_axis_1e18_per_ohm_m_s": {"a": {"900 K": 0.00029}, "c": {"900 K": 0.00018}}, "undoped_carriers_of_each_sign_per_cm3": {"900 K": 2500000000000000.0}, "fermi_level_above_the_conduction_band_bottom_eV": {"300 K": [-0.08, -0.02, 0.07, 0.34], "600 K": [-0.22, -0.1, 0.04, 0.33], "900 K": [-0.38, -0.2, -0.01, 0.32]}, "conductivity_mass_in_electron_masses": {"300 K": [0.39, 0.39, 0.4, 0.45], "600 K": [0.41, 0.41, 0.41, 0.46], "900 K": [0.42, 0.42, 0.43, 0.47]}, "seebeck_mass_in_electron_masses": {"300 K": [1.0, 1.0, 1.0, 1.0], "600 K": [1.0, 1.0, 1.0, 1.0], "900 K": [1.0, 1.0, 1.0, 1.0]}, "highest_power_factor_over_relaxation_time_1e10_W_per_m_K2_s": {"300 K": 11, "600 K": 29, "900 K": 52}, "doping_at_that_power_factor_per_cm3": {"300 K": 8e+19, "600 K": 2e+20, "900 K": 4e+20}, "seebeck_coefficient_at_that_power_factor_microvolt_per_K": {"300 K": -136, "600 K": -134, "900 K": -140}, "gap_of_these_bands_eV": 1.65}, "structure": {"cell": {"a": 4.276, "c": 10.509}, "sites": [["Ca", "1a", 0, 0, 0], ["Ca", "2d", "1/3", "2/3", 0.3185], ["Te", "1b", 0, 0, 0.5], ["Se", "2d", "1/3", "2/3", 0.8405]], "relaxed_in": "r²SCAN+rVV10", "starting_structure": "a calculated one from the Open Quantum Materials Database"}, "ground_state": {"method": "r²SCAN+rVV10", "program": "dft", "energy_above_hull_meV_per_atom": 18, "magnetic_order": "none"}, "notes_on_the_results": {"notes": ["The bands have a gap of 1.65 eV, against a gap of 1.89 eV without spin–orbit coupling.", "Within 0.3 eV of their bottom, the conduction bands have minima at M (3 valleys). Valleys with a barrier of under 15 meV between them count as one. Where two bands cross, the interpolation can make the crossing look like a valley.", "The sums count the calculated bands' states within 1.2 eV of the band edges, with BoltzTraP2's limit on the Fermi function's argument (fd._FD_XMAX) set to 60. For the second set, our script finds the mean squared velocity at each energy in bins of 0.005 meV, on up to eight randomly shifted k-meshes.", "BoltzTraP2 interpolated the bands from 481 k-points that symmetry leaves distinct, and misses further points near the edges by about 1 meV. The crystal's lattice planes lie up to 10.5 Å apart, so each k-point near a band edge was put on a line of 12 across the zone, at right angles to those planes. As a check, the sums were repeated with lines of half as many, and with a Fourier series that is smoother from one line to the next, each time with other random shifts. That changes the given tables of Seebeck coefficients and conductivities by 1% or less, with a coefficient's size taken as at least 86 μV/K and at most 500.", "The undoped values hang on the gap, and the coefficient above all on the assumption that electrons and holes have the same relaxation time. At 900 K they hold only for a perfect crystal, since a real one's defects can outnumber so few carriers. At 300 and 600 K so few carriers cross the gap that they aren't given."]}, "run_times": {"this_property": ["r²SCAN single point, 2 runs (6 atoms): 6 s (81 k-points) and 7 s (243 k-points) on 4 vCPUs (AMD EPYC).", "r²SCAN single point with band energies, 2 runs (6 atoms, 81 k-points): 7 s (bands at 11 k-points) and 8 s (bands at 58 k-points) on 4 vCPUs (AMD EPYC).", "r²SCAN+SOC single point with band energies, 3 runs (6 atoms, 81 k-points): from 8 s (bands at 31 k-points) to 17 s (bands at 101 k-points) on 16 vCPUs (AMD EPYC), summing to 42 s.", "r²SCAN+SOC single point with band energies, 2 runs (6 atoms, 81 k-points): 2.0 min (bands at 142 k-points) and 2.5 min (bands at 143 k-points) on 4 vCPUs (Intel Xeon).", "BoltzTraP2, band interpolation and Boltzmann transport, 3 runs (6 atoms, 5 bands): from 9 s (481 irreducible k-points) to 11 s (394 irreducible k-points) on 4 vCPUs (AMD EPYC), summing to 31 s.", "BoltzTraP2, band interpolation and search for valleys (6 atoms, 5 bands, 202 irreducible k-points): 2 s on 4 vCPUs (AMD EPYC).", "Together these used 33 vCPU-minutes."]}}